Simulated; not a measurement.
{"formula": "Ca2NiMnO6", "space_group": "P312", "property": "electric field gradients and quadrupole couplings", "method": {"name": "r²SCAN+U (U = 2.4 eV on Ni and 1.7 eV on Mn)", "program": "our DFT code", "known_error": "In our tests on 74 crystals, none a known magnet or with a U, 83 quadrupole couplings lay typically 10% from the measured ones, but small ones can be far off, and in four salts with nearly degenerate d orbitals Fe's Mössbauer splittings were mostly 1.6 to 3 times too large."}, "notes": ["The gradients are for atoms at rest. Vzz is the tensor's principal value of largest size. A coupling is the size of eQVzz/h, for the isotope's tabulated quadrupole moment Q (Stone, IAEA, INDC(NDS)-0833, 2021). A site's number counts its element's sites in the structure's order.", "The gradient at Ni is less sure than the known error says. In our repeats of gradients over 0.3 × 10²¹ V/m² that passed our other checks, our DFT code's and VASP's sizes differed by over a quarter at 17 of 48 sites of Ni and 12 of 44 of Ir, against 4% of all others.", "The gradients are those of the magnetic state, whose order, uneven filling of the orbitals or slight distortion can give a site a gradient or an asymmetry that the structure's symmetry forbids. Where it makes a site's atoms differ, the largest is given. An NQR line leaves out the hyperfine field of that order, which would split it.", "The remaining notes are on the crystal's structure and ground state.", "In our tests on oxides, the gap in r²SCAN with a U missed measured ones by 0.5 eV on average, and was about as often too wide as too narrow.", "r²SCAN+U can choose the wrong magnetic order, or give one to a crystal that really has none."], "caution": "The crystal's structure or ground state is in some doubt; see the notes after the results.", "values": {"sites": {"Ca1": {"Vzz_1e21_V_per_m2": 1.06, "asymmetry": 0.0, "isotope": "43Ca", "quadrupole_coupling_size_MHz": 1.04, "highest_NQR_line_MHz": 0.223}, "Ca2": {"Vzz_1e21_V_per_m2": 0.099, "asymmetry": 0.0, "isotope": "43Ca", "quadrupole_coupling_size_MHz": 0.097, "highest_NQR_line_MHz": 0.021}, "Ni": {"Vzz_1e21_V_per_m2": 1.38, "asymmetry": 0.0, "isotope": "61Ni", "quadrupole_coupling_size_MHz": 5.4, "highest_NQR_line_MHz": 2.7}, "Mn": {"Vzz_1e21_V_per_m2": -1.72, "asymmetry": 0.0, "Vzz_axis": "along c", "isotope": "55Mn", "quadrupole_coupling_size_MHz": 13.7, "highest_NQR_line_MHz": 4.11}, "O": {"Vzz_1e21_V_per_m2": -10.5, "asymmetry": 0.75, "isotope": "17O", "quadrupole_coupling_size_MHz": 6.53, "highest_NQR_line_MHz": 1.8}}}, "structure": {"cell": {"a": 5.423, "c": 4.88}, "sites": [["Ca", "1a", 0, 0, 0], ["Ca", "1d", "1/3", "2/3", 0.5], ["Ni", "1e", "2/3", "1/3", 0], ["Mn", "1f", "2/3", "1/3", 0.5], ["O", "6l", 0.4012, 0.0679, 0.2479]], "relaxed_in": "r²SCAN+U (U = 2.4 eV on Ni and 1.7 eV on Mn)", "starting_structure": "a calculated one from the Alexandria database"}, "ground_state": {"method": "r²SCAN+U", "program": "our DFT code", "energy_above_hull_meV_per_atom": 23, "magnetic_order": "ferromagnetic", "kind_of_order_is_decided_in_this_method": false}, "notes_on_the_results": {"notes": ["By Löwdin's projections, Mn's d orbitals hold 5.02 electrons, and dxy + dx²−y² − (dxz + dyz)/2 − dz² is +0.02, with z along the axis of Vzz. These counts move charge from anions to cations, so they compare only between sites with like neighbours, and to about 0.03 electron. A positive imbalance makes Vzz more positive, but uneven p orbitals, which aren't counted, often outweigh it.", "The remaining notes are on the crystal's structure and ground state.", "The magnetic order is undecided, since the lowest states are too close to rank with confidence.", "The gap depends on the order: in r²SCAN+U and on the same k-points, another state, with opposed spins and no net moment, has a gap that is 0.05 eV wider."]}, "run_times": {"this_property": ["Our DFT code, r²SCAN+U single point with electric field gradients (10 atoms, 384 k-points, spin-polarised): 69 s on 4 vCPUs (AMD EPYC).", "Our DFT code, r²SCAN+U single point (10 atoms, 384 k-points, spin-polarised): 90 s on 4 vCPUs (AMD EPYC).", "Together these used 11 vCPU-minutes."]}}